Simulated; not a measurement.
{"formula": "RaPb3Se4", "space_group": "Cmmm", "property": "effective masses", "method": {"name": "r²SCAN+rVV10 without spin–orbit coupling or phonons, as the bare bands' conductivity masses, averaged over each edge's carriers at 300 K", "program": "The DFT code and BoltzTraP2 26.3.1", "known_error": "In our tests on two lead chalcogenides, of whose gaps spin–orbit coupling takes much, masses without it were about four times the measured ones or more."}, "notes": ["A carrier's mass is the harmonic mean over directions.", "The distance to the next band is the least at one k-point, among the states within 0.1 eV of the edge.", "Coordinates of k are in the reciprocal axes of the conventional cell.", "The remaining notes are on the crystal's structure and ground state.", "Nearly all the compounds of Ra from which the hull is built are copies of like elements' compounds, so a missing competing phase is likelier than usual.", "The ground state's two gaps alone don't show whether spin–orbit coupling has inverted the bands.", "Without spin–orbit coupling, the gap in r²SCAN+rVV10 of a compound of Pb, Bi or Po can be far wider than the real one, as it is in PbTe and Bi₂Te₃.", "With spin–orbit coupling a gap in r²SCAN+rVV10 is usually too narrow, unless the bands are inverted, so it needn't be nearer the real one than the gap without."], "caution": "Some of these results are doubtful; see the notes after them.", "structure": {"cell": {"a": 8.944, "b": 12.615, "c": 4.463}, "sites": [["Ra", "2a", 0, 0, 0], ["Pb", "2b", 0.5, 0, 0], ["Pb", "4f", 0.25, 0.25, 0.5], ["Se", "4h", 0.2654, 0, 0.5], ["Se", "4i", 0, 0.2576, 0]], "relaxed_in": "r²SCAN+rVV10", "starting_structure": "a guess, made by putting other elements into another crystal's structure, with its cell estimated from like compounds, by learned potentials and a fit to DFT's volumes"}, "values": {"electron_mass_mₑ": 0.19, "electron_masses_by_direction_mₑ": {"along c": 0.13, "along a": 0.14, "along b": 0.69}, "electron_density_of_states_mass_mₑ": 0.32, "effective_density_of_conduction_states_at_300_K_per_cm3": 4.5e+18, "conduction_bottom_at": "Γ", "distance_to_the_next_conduction_band_eV": 0.26, "hole_mass_mₑ": 0.49, "hole_masses_by_direction_mₑ": {"along a": 0.38, "along b": 0.52, "along c": 0.65}, "hole_density_of_states_mass_mₑ": 0.99, "effective_density_of_valence_states_at_300_K_per_cm3": 2.5e+19, "valence_top_at": "zone-boundary point k = (0.5, 0.5, 0.5)", "distance_to_the_next_valence_band_eV": 0.56}, "ground_state": {"method": "r²SCAN+rVV10", "program": "dft", "energy_above_hull_meV_per_atom": 35, "magnetic_order": "none"}, "notes_on_the_results": {"notes": ["Spin–orbit coupling, which is left out, takes much of HSE06's gap, so the real masses may be far from these, and even several times lighter.", "The valence band comes within 0.02 eV of its top at Γ too.", "With spin–orbit coupling the conduction bottom is at the zone-boundary point k = (0, 1, 0.5), so the electrons' masses may differ from these."]}, "run_times": {"this_property": ["r²SCAN+rVV10 single point with band energies (8 atoms, 45 k-points, bands at 48 k-points): 59 s on 4 vCPUs (Intel Xeon).", "r²SCAN+rVV10 single point with band energies, 5 runs (8 atoms, 45 k-points): from 23 s (bands at 255 k-points) to 35 s (bands at 320 k-points) on 16 vCPUs (Intel Xeon), summing to 2.5 min.", "BoltzTraP2, band interpolation and Boltzmann transport (8 atoms, 4 bands, 785 irreducible k-points): 19 s on 4 vCPUs (AMD EPYC).", "Together these used 45 vCPU-minutes."]}}